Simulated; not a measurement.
{"formula": "FeV2O6", "space_group": "C2/c", "property": "phonon spectrum", "method": {"name": "harmonic phonons by finite displacements in r²SCAN+U", "program": "Our DFT code for the forces and phonopy 4.13 for the interpolation, with our own scripts for the force constants and sums", "known_error": "In our tests of r²SCAN, 11 of 136 crystals with a measured structure had an imaginary mode, and in 7 crystals whose lowest mode was at 20i to 73i cm⁻¹, VASP's lay within 9 cm⁻¹ of it."}, "notes": ["The force constants are from frozen waves at 6 distinct wavevectors, on a superlattice that is at least 11 Å across.", "The LO–TO splitting is from Born charges and ε∞ found by perturbation theory in our DFT code with PBEsol+U, on the crystal as relaxed in PBEsol+U, with a U of 3.5 eV on Fe and 2.4 eV on V, so the longitudinal modes and the highest frequency are less sure than the rest.", "The optical frequencies at Γ are without the shift of the longitudinal modes.", "The zone's boundary is listed only where a wave doubles the cell.", "The dispersion's lines are in the reciprocal axes of the conventional cell, and run from Γ up to the wave that doubles the primitive cell. A point with * is interpolated, which is least sure for the lowest branches, and can make a real mode imaginary. At ζ = 0 the longitudinal modes have their shift for that direction.", "A negative frequency is an imaginary one.", "Wavevectors q are in the reciprocal axes of the conventional cell.", "The remaining notes are on the crystal's structure and ground state.", "In our tests on oxides, the gap in r²SCAN with a U missed measured ones by 0.5 eV on average, and was about as often too wide as too narrow.", "r²SCAN+U can choose the wrong magnetic order, or give one to a crystal that really has none."], "caution": "Some of these results are doubtful; see the notes after them.", "structure": {"cell": {"a": 9.964, "b": 9.056, "c": 5.803, "beta": 110.42}, "sites": [["Fe", "4e", 0, 0.086, 0.25], ["V", "8f", 0.2021, 0.4101, 0.2413], ["O", "8f", 0.1177, 0.0797, 0.647], ["O", "8f", 0.1388, 0.4917, 0.946], ["O", "8f", 0.1458, 0.238, 0.2225]], "relaxed_in": "r²SCAN+U (U = 2.5 eV on Fe and 1 eV on V)", "starting_structure": "a calculated one from the Materials Project"}, "values": {"has_imaginary_modes": null, "most_imaginary_frequency_cm-1": null, "most_imaginary_at": null, "highest_frequency_cm-1": null, "optical_frequencies_at_gamma_cm-1": null, "highest_longitudinal_frequency_at_gamma_cm-1": null, "frequencies_at_zone_boundary_cm-1": null, "dispersion_cm-1": null, "density_of_states": null, "mean_frequency_cm-1": null, "zero_point_energy_meV_per_atom": null, "vibrational_entropy_J_per_K_mol_atoms": null, "isochoric_heat_capacity_J_per_K_mol_atoms": null}, "ground_state": {"method": "r²SCAN+U", "program": "our DFT code", "energy_above_hull_meV_per_atom": 15, "magnetic_order": "antiferromagnetic"}, "notes_on_the_results": {"notes": ["There are imaginary modes at 3 of the 6 wavevectors that were calculated. The lowest calculated mode is 369i cm⁻¹ at the zone-boundary point q = (1, 0, 0). It has 89% of its kinetic energy on O. O moves furthest. So the crystal, as calculated, would distort at 0 K. But the noise in the force constants is put at 0.11 eV/Å², far above the usual. With a Hubbard U that can mean that the slightest shifts rearrange the electrons, so that the forces aren't proportional to them. The size of that frequency then means little.", "The sums over the modes don't count as values, since they need every mode to be real. With every imaginary mode, which is 2.2% of all, taken as a real one of the same size, the sums over the zone give a mean frequency of 386 cm⁻¹, a zero-point energy of 71.8 meV per atom, and at 298 K an entropy of 20.9 and a heat capacity of 18.4 J/(K·mol of atoms). The lowest gap in the spectrum runs from 413 to 491 cm⁻¹.", "With a Hubbard U, so large an imaginary mode, beside unusually noisy force constants, may mean that the electrons' calculated state is itself unstable, or nearly so, to an order of charges or orbitals that its cell or symmetry leaves out. It then doesn't show that the real crystal distorts. So none of its frequencies counts as a value.", "The forces are those of its calculated antiferromagnetic order at 0 K."]}, "run_times": {"this_property": ["Our DFT code, r²SCAN+U single point, 125 runs (spin-polarised): from 25 s (36 atoms, 48 k-points) to 3.6 min (72 atoms, 24 k-points) on 16 vCPUs (AMD EPYC), summing to 4.7 h.", "Our DFT code, PBEsol+U single point, 3 runs (36 atoms, spin-polarised): from 16 s (24 k-points) to 2.1 min (84 k-points) on 4 vCPUs, summing to 2.7 min.", "Our DFT code, PBEsol+U search for the lowest filling of the orbitals (36 atoms, 6 k-points, spin-polarised, light settings): 2.3 min on 4 vCPUs (Intel Xeon 6975P-C).", "Our DFT code, PBEsol+U relaxation (36 atoms, 24 k-points, spin-polarised, 5 steps): 4 s on one H100 GPU.", "Our DFT code, PBEsol+U single point with band energies (36 atoms, 84 k-points, bands at 82 k-points, spin-polarised): 31 s on 16 vCPUs (AMD EPYC).", "Our DFT code, PBEsol+U single point with band energies (36 atoms, 84 k-points, bands at 55 k-points, spin-polarised): 2.5 min on 4 vCPUs (Intel Xeon).", "Our DFT code, PBEsol+U DFPT permittivity and Born charges with their ground state (36 atoms, 36 k-points, 4×4×4 k-mesh for the field's response in a reduced basis, spin-polarised): 8.1 min on 16 vCPUs (AMD EPYC).", "phonopy, phonon spectrum and thermal properties from given force constants (18 atoms): 6 s on 4 vCPUs (AMD EPYC).", "phonopy, phonon density of states from given force constants (18 atoms): 3 s on 4 vCPUs (AMD EPYC).", "phonopy, phonon dispersion from given force constants (18 atoms): 3 s on 4 vCPUs (AMD EPYC).", "Together these used 78 vCPU-hours and 4 s of an H100."]}}